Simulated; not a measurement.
{"step": "CH2C(C)C(C)CHCHCC* → CH2C(C)C(C)CHCHC* + C*", "face": "Ru(0001)", "about": "Part of a network of reactions for the thermal atomic layer deposition of Ru on itself. The slab was cut from the crystal at rev-vdW-DF2's lattice (a = 2.711, c = 4.276 Å), and is 6.4 Å thick, with its lowest 50% of atoms held. In rev-vdW-DF2's tests of this slab with Cl, CO and an adatom, a finer k-mesh than the energies' moved an energy of adsorption by up to 0.01 eV (0.5%), a wider cell (where the site was the same) by 0.01 eV (0.6%), and more held layers by 0.07 eV (3.3%), where the percentages are of those energies' mean size.", "method": "Plane-wave PAW DFT in our DFT code. rev-vdW-DF2 made the structures and vibrations, from starts that learned potentials proposed, and r²SCAN+rVV10, optB88-vdW and RPBE are single points on those structures. optB88-vdW is close kin to rev-vdW-DF2, so their agreement shows little, and RPBE has no dispersion, so it binds large fragments too weakly. A star marks what is adsorbed. Each fragment is alone in its cell on a clean face, where a film that grows is crowded and rough. Energies are electronic, with no zero-point energy unless they say so. The slab is Ru64, with its lowest 32 atoms held, in a cell of 1.02 nm² by 25 Å, with a dipole correction. Its k-mesh is 2×2 shifted for structures and 3×3 shifted for energies, which are extrapolated from a Gaussian smearing of 0.2 eV. Each energy had a search for lower electronic states. rev-vdW-DF2's also tested for a magnet, and the other methods have spin only where it found one. Wavenumbers are with the slab held still, so by the reduced mass the stretch of a bond to one of its atoms is too low, by up to about half where that atom is much the lighter. Reactants and products are each at their lowest found, and apart, from runs that aren't among those timed here. Atoms count as bonded within 1.22 times the sum of their covalent radii plus 0.1 Å, and hollows of different stacking aren't told apart.", "search": "The learned potential PET-MAD began 18 scans and 40 guesses with the bonds half made, and refined the lowest, which it also tried at 24 other places. Another learned potential climbed from 32 copies of the lowest tops. DFT tried 4 of the lowest paths, and a lower one may exist. Moves between sites and conformers are taken to be faster than the step. One calculator jumped between all these structures, which is the likely cause of any warning on its trajectory's energy.", "known_errors": ["Against 15 barriers of small molecules on Ru, Rh, Ir and NiAl, derived from measurements (three are those of functionals that match molecular beams, one of them RPBE), the mean absolute error was 0.41 eV (46% of the mean size) in rev-vdW-DF2, 0.50 (55%) in r²SCAN+rVV10, 0.35 (39%) in optB88-vdW and 0.16 (18%) in RPBE. On average rev-vdW-DF2 put the 7 from the gas 0.56 eV (77%) too low, the 5 splittings on the surface 0.29 eV (31%) too low and the 3 recombinations 0.28 eV (22%) too high. In rev-vdW-DF2, 29 differences between them of over 0.2 eV (0.87 on average) were 58% off, and 86% had the right sign. So rev-vdW-DF2 missed our pass mark (0.2 eV and 25%, with differences under 50% off and 85% right in sign). RPBE met it. Trends between faces are barely tested. No measured case had a halogen, a precursor or a large ligand, or was on Mo or a silicide.", "A random 162 steps were searched again on PET-MAD alone, about three times as hard and from another seed. In rev-vdW-DF2 its top was over 0.1 eV lower (about 14% of a typical barrier) in 24, and that much higher in 11. Only 10 of the lower ones were converged saddles that lead to the products, and those were at most 0.5 eV lower.", "As a test of the program alone, VASP made r²SCAN+rVV10 single points on the same structures for 1099 steps of smaller fragments without spin. Its barriers differed from our DFT code's by a mean 0.004 eV (0.6% of their mean size), and by at most 0.03."], "outcome": "The top is a saddle that was converged on DFT's forces, with a negative curvature along its mode. DFT relaxations from its two sides gave the structures before and after it. Those could stop at 0.05 eV/Å, so either may be a shelf and no true minimum.", "top_above_the_reactants_eV": {"rev-vdW-DF2": 0.97, "r²SCAN+rVV10": 0.99, "optB88-vdW": 1.0, "RPBE": 0.97, "range": "0.03 eV, 3% of their mean size (0.03 eV without RPBE)"}, "reaction_energy_eV": {"rev-vdW-DF2": -0.63, "r²SCAN+rVV10": -0.74, "optB88-vdW": -0.61, "RPBE": -0.59, "range": "0.15 eV, 23% of their mean size (0.13 eV without RPBE)", "signs": "agree"}, "rates": {"about": "By transition-state theory, at kT/h over the highest in free energy of the top and the two sides, with no tunnelling, diffusion or count of equivalent paths. Where two fragments meet, a constant is per site, and is to be multiplied by both coverages. The adsorbate's atoms vibrate harmonically on a rigid slab, with imaginary modes and those under 50 cm⁻¹ raised to that, which understates the entropy of what is loosely bound.", "°C": [200, 300, 400], "forward": {"rev-vdW-DF2_zero_point_change_to_the_top_eV": -0.04, "rev-vdW-DF2_prefactor_over_the_top_at_300_°C_per_s": "3.4e+12", "log10_rate_constant_per_s": {"rev-vdW-DF2": [2.6, 4.3, 5.6], "r²SCAN+rVV10": [2.4, 4.2, 5.4], "optB88-vdW": [2.3, 4.1, 5.4], "RPBE": [2.6, 4.4, 5.6], "range": [0.3, 0.3, 0.2], "range_without_RPBE": [0.3, 0.2, 0.2]}}, "backward": {"rev-vdW-DF2_zero_point_change_to_the_top_eV": -0.02, "rev-vdW-DF2_prefactor_over_the_top_at_300_°C_per_s": "8.1e+12", "log10_rate_constant_per_s": {"rev-vdW-DF2": [-3.9, -1.0, 1.1], "r²SCAN+rVV10": [-5.4, -2.1, 0.1], "optB88-vdW": [-4.0, -1.0, 1.1], "RPBE": [-3.5, -0.6, 1.4], "range": [1.9, 1.5, 1.3], "range_without_RPBE": [1.5, 1.1, 1.0]}}}, "in_rev-vdW-DF2": {"apart": {"CH2C(C)C(C)CHCHCC*": "C to 3 Ru (×3); C to 2 Ru; C to 1 Ru (×3)", "C*": "C to 3 Ru", "CH2C(C)C(C)CHCHC*": "C to 3 Ru (×3); C to 1 Ru (×3)"}, "along_the_path": {"before": {"eV_against_the_top_on_the_structures_mesh": -0.97, "parting_C1–C2_Å": 1.35, "bonded": "C to 3 Ru (×3); C to 2 Ru; C to 1 Ru (×3)"}, "top": {"eV_against_the_top_on_the_structures_mesh": 0.0, "parting_C1–C2_Å": 1.99, "bonded": "C to 3 Ru (×3); C to 2 Ru; C to 1 Ru (×3)"}, "after": {"eV_against_the_top_on_the_structures_mesh": -1.25, "parting_C1–C2_Å": 2.92, "bonded": "C to 3 Ru (×4); C to 1 Ru (×3)"}}, "at_the_top": {"bonds_to_the_slab_Å": {"C1–Ru(s)": [1.93, 1.94, 2.02], "C2–Ru(s)": [1.95, 2.0], "C7–Ru(s)": [2.25], "C8–Ru(s)": [2.0, 2.01, 2.11], "C9–Ru(s)": [2.23], "C10–Ru(s)": [1.98, 1.99, 2.13], "C11–Ru(s)": [2.29]}, "own_bonds_Å": {"C2–C3": 1.44, "C3–C5": 1.35, "C5–C7": 1.48, "C7–C8": 1.44, "C7–C9": 1.5, "C9–C10": 1.45, "C9–C11": 1.42}, "bader_charge_e": -1.86, "bader_charges_e": {"C1": -0.58, "C2": -0.33, "C3": 0.03, "C5": -0.0, "C7": -0.05, "C8": -0.47, "C9": -0.04, "C10": -0.49, "C11": -0.13}, "work_function_eV": {"clean": 5.3, "with_it": 4.51}, "d_band_centre_of_the_bonded_atoms_when_clean_eV": -1.46, "largest_move_of_a_slab_atom_Å": 0.25, "wavenumbers_cm-1": "377i 143 200 240 268 313 348 374 389 422 446 466 496 517 557 571 592 610 626 720 731 773 849 882 918 989 1051 1099 1162 1213 1261 1295 1347 1427 1533 3031 3057 3076 3119", "structure_Å": "C1 0.00 0.00 1.14; C2 -0.75 -1.79 1.57; C3 -0.72 -2.04 2.99; H4 -1.23 -1.37 3.69; C5 -0.04 -3.15 3.34; H6 0.09 -3.47 4.38; C7 0.61 -3.90 2.25; C8 0.01 -4.88 1.39; C9 2.10 -3.88 2.16; C10 2.65 -4.89 1.28; C11 2.91 -2.74 2.43; H12 2.45 -1.85 2.86; H13 3.97 -2.88 2.65; Ru(s) -1.48 -0.81 0.05; Ru(s) 1.39 -0.79 0.07; Ru(s) -0.05 1.63 0.09; Ru(s) -0.03 -3.11 0.25; Ru(s) 1.28 -5.59 0.01; Ru(s) -1.41 -5.52 0.12; Ru(s) 2.71 -3.08 0.17; Ru(s) 4.08 -5.53 0.08"}}, "run_times": ["a search for a fragment's poses with the learned potential PET-MAD (77 atoms): 876 s on 16 vCPUs (AMD EPYC).", "a search for a step's saddles with the learned potential PET-MAD (77 atoms): 466 s on 16 vCPUs (AMD EPYC).", "rev-vdW-DF2 search for a saddle and its ends in our DFT code, with the learned potential PET-MAD choosing the steps, 2 runs (77 atoms): 476 to 886 s each on 16 vCPUs (AMD EPYC).", "rev-vdW-DF2 relaxation of a slab in our DFT code (64 atoms): 29 s on 16 vCPUs (AMD EPYC).", "rev-vdW-DF2 single point on a slab in our DFT code, with a search for lower electronic states, 3 runs (64 to 77 atoms): 18 to 439 s each on 16 vCPUs (AMD EPYC).", "r²SCAN+rVV10 single point on a slab in our DFT code, with a search for lower electronic states, 2 runs (64 to 77 atoms): 115 to 286 s each on 16 vCPUs (AMD EPYC).", "optB88-vdW single point on a slab in our DFT code, with a search for lower electronic states, 2 runs (64 to 77 atoms): 35 to 70 s each on 16 vCPUs (AMD EPYC).", "RPBE single point on a slab in our DFT code, with a search for lower electronic states, 2 runs (64 to 77 atoms): 31 to 45 s each on 16 vCPUs (AMD EPYC).", "searches for saddles and their ends with a learned potential, and not DFT (77 atoms): 9 s on one shared H100.", "rev-vdW-DF2 force constants of an adsorbate by finite differences in our DFT code, 3 runs (77 atoms): 514 to 566 s each on 16 vCPUs (AMD EPYC, Intel Xeon)."]}